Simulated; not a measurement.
{"material": "amorphous SiO₂/largely crystalline HfO₂ with an oxide layer of 75% Mg and 25% V", "family": "dipole layers between amorphous silica and largely crystalline hafnia", "design": {"dopant": "V", "codopant": "Mg", "share": 75}, "added_cations_1e14_per_cm2": {"Mg": 5.44, "V": 1.81}, "method": "Learned potentials made this structure. NEP89 quenched the two films, and PET-MAD relaxed them, and then, with every mass set to 25 u, melted the middle of the stack at 5000 K, held it at 3200 K for 4.5 ps, cooled it to 1400 K in 9 ps and then to 100 K, and relaxed it. r²SCAN at 500 eV (PAW, Γ point, dipole correction) then relaxed it for up to 12 steps, towards 0.12 eV/Å. Atoms tagged 0 stayed where the potentials put them, and those tagged 2 moved as one body. The undoped stacks' and crystalline oxides' values were calculated beforehand in the DFT code, with the same PAW files. A threshold shift is the vacuum step of a blank, which is the same stack with a layer of HfO₂, less this stack's.", "check_against_measurements": "This method missed its check: for six elements, differences between mean shifts were 0.32 V off, where 0.25 was allowed and predicting no change gives 0.44. That supports a large change's direction, and not its size. The other quantities are unchecked. No measured shift was compared for V.", "limits": "There is no silicon channel, gate metal or fixed charge, and the layer was put at the interface by hand. The potentials have no explicit long-range electrostatics. PET-MAD's energies favour large dipoles more than r²SCAN's do, so it probably exaggerates differences between layers. The slab's free faces can set its gap. The melt's height is fixed by an assumed volume for each oxide, which the added thickness mostly repeats.", "note": "This is one small glass. Its step scatters from glass to glass by 0.6 to 1.2 V, depending on the layer, so only the mean of many is a prediction. A state's shares are as the DFT code divides it among the atoms, and another division would give other shares.", "zero_of_the_shifts": "The blank only adds HfO₂ to HfO₂, which should shift nothing, yet its vacuum step lies 0.26 ± 0.05 V from that of the stack with no layer, for an unknown cause. So the zero of these shifts is unsure by about that much, and those from the blank were mostly more negative than the measured ones.", "threshold_shift_of_all_cells_V": {"mean": -0.298, "standard_error": 0.081, "cells": 127, "mean_from_the_stack_with_no_layer": -0.029}, "r2SCAN": {"vacuum_step_hafnia_less_silica_eV": -0.281, "slab_gap_eV": 2.698, "highest_filled_state_shares": {"O": 0.95, "Si": 0.0, "Hf": 0.05, "Mg": 0.0, "V": 0.0}, "lowest_empty_state_shares": {"O": 0.26, "Si": 0.0, "Hf": 0.03, "Mg": 0.0, "V": 0.71}, "threshold_shift_V": -1.544, "largest_force_left_eV_per_angstrom": 0.251, "dopants": {"Mg": {"effective_coordination_number": 4.12, "oxygen_bond_angstrom": 1.997, "share_of_its_oxygens_on_Si": 0.32, "share_of_its_oxygens_on_Hf": 0.68}, "V": {"effective_coordination_number": 3.77, "oxygen_bond_angstrom": 1.717, "share_of_its_oxygens_on_Si": 0.12, "share_of_its_oxygens_on_Hf": 0.62}}, "Si_O_Si_bridges": 45, "oxygens_on_one_Si": 6, "O_O_bonds": 0}, "structure_from_the_learned_potentials": {"cell_angstrom": [10.5, 10.5, 29.0], "elements": "O Si O O O O O O Si Si O O O Si O O O Si O O Si O O O Si Si O Si Si Si Si O O O O O O Si Si O Si O Si O O O O O Si Si O O O Si O O O Si O O Si O Si O O Si Si O O O O O Hf O O O Hf O O O O O O O O O Hf O Hf O O O O O O O Hf O O O O O Hf O Hf O O O Hf O Hf Hf Hf O O O Hf O Hf Hf O O O Hf Hf O Hf O Hf O O Hf O O O Hf O Hf Hf Hf O Hf O O O Mg Mg V O Mg O Mg V O Mg O O O O O O Mg O", "tags": "1100001100011111010100011011000110001000100101011100010010010101011010002121112222112222121221221112211112122222121211112112212221221111121221111111111111111111111", "positions_angstrom": [[7.055, 5.13, 12.019], [0.628, 1.336, 9.53], [7.84, 9.416, 5.94], [8.157, 5.403, 7.729], [1.144, 0.239, 6.186], [3.814, 4.537, 5.927], [7.498, 8.521, 10.029], [6.952, 0.794, 9.873], [5.002, 1.686, 6.462], [2.759, 5.348, 6.89], [5.724, 2.92, 5.716], [1.12, 2.7, 12.603], [5.404, 9.527, 10.952], [2.083, 1.466, 12.121], [5.535, 7.318, 12.43], [4.448, 4.782, 12.203], [7.448, 3.324, 9.238], [8.603, 5.323, 11.584], [1.737, 1.59, 8.309], [2.202, 0.391, 13.31], [8.158, 5.497, 6.102], [0.932, 2.723, 5.988], [3.029, 6.828, 6.308], [9.061, 5.181, 10.045], [8.514, 8.288, 11.284], [9.995, 9.21, 8.992], [9.923, 8.801, 10.606], [10.154, 2.79, 11.934], [6.322, 9.556, 6.506], [4.019, 7.942, 6.924], [8.679, 4.283, 8.779], [5.462, 5.882, 10.178], [8.917, 6.867, 11.918], [1.177, 5.092, 6.788], [6.14, 9.698, 8.124], [0.122, 8.522, 5.944], [10.326, 1.905, 15.108], [4.744, 5.787, 8.786], [5.435, 4.437, 6.171], [9.903, 0.354, 9.042], [5.613, 5.83, 11.774], [5.652, 0.36, 5.846], [0.051, 3.935, 6.566], [4.985, 2.746, 13.536], [9.838, 3.474, 7.961], [5.545, 2.826, 10.711], [8.956, 8.503, 7.98], [1.437, 0.664, 10.82], [9.349, 0.972, 14.125], [6.291, 2.21, 9.393], [4.578, 7.365, 8.36], [5.369, 8.294, 6.092], [9.338, 4.465, 5.612], [5.94, 8.919, 12.383], [8.583, 6.984, 5.701], [2.973, 9.179, 6.833], [10.37, 2.581, 10.318], [1.333, 9.26, 6.79], [5.412, 1.902, 8.007], [9.474, 4.195, 12.315], [9.041, 8.372, 6.358], [3.356, 2.257, 11.581], [1.845, 1.586, 6.689], [5.587, 9.768, 13.698], [5.596, 4.886, 7.733], [4.622, 3.145, 12.011], [6.46, 9.752, 9.7], [3.397, 1.702, 6.279], [7.633, 9.008, 12.472], [3.217, 5.222, 8.472], [0.969, 8.95, 8.347], [6.674, 5.241, 5.472], [6.468, 7.65, 23.102], [6.664, 10.207, 16.694], [10.424, 5.911, 23.475], [9.498, 2.416, 19.825], [7.946, 9.075, 17.862], [6.358, 2.152, 18.789], [2.366, 9.407, 23.522], [5.171, 9.398, 23.471], [2.685, 4.152, 21.698], [10.465, 4.163, 21.512], [9.302, 1.583, 12.596], [1.22, 9.272, 19.444], [2.367, 5.901, 23.516], [7.941, 0.653, 21.711], [6.467, 0.65, 23.098], [7.613, 9.403, 23.528], [10.488, 4.19, 19.392], [10.472, 0.654, 21.515], [8.236, 3.155, 16.169], [10.417, 2.414, 23.466], [2.69, 0.652, 21.707], [5.886, 5.104, 15.928], [5.222, 7.644, 21.513], [7.943, 7.657, 21.717], [2.601, 9.634, 18.062], [4.416, 5.875, 19.714], [1.689, 3.328, 19.387], [5.214, 4.149, 21.505], [2.361, 2.406, 23.517], [2.797, 2.421, 16.016], [7.194, 1.618, 17.104], [1.586, 9.684, 16.231], [2.814, 2.312, 18.127], [10.473, 7.668, 21.522], [8.544, 8.559, 15.805], [7.937, 4.158, 21.705], [3.805, 5.901, 21.988], [7.608, 2.403, 23.517], [9.055, 5.907, 22.001], [1.217, 4.155, 23.095], [2.739, 6.024, 17.501], [5.22, 0.646, 21.51], [5.621, 2.166, 15.98], [5.17, 5.894, 23.467], [5.168, 7.843, 19.346], [3.902, 0.592, 17.968], [0.096, 7.548, 19.452], [0.061, 8.389, 15.768], [5.166, 2.402, 23.464], [1.371, 6.004, 19.011], [8.856, 0.493, 17.859], [1.223, 7.657, 23.105], [1.218, 0.656, 23.1], [6.948, 4.728, 18.523], [3.806, 9.402, 21.994], [7.613, 5.9, 23.526], [9.05, 2.407, 21.992], [9.383, 5.918, 19.9], [10.423, 9.415, 23.486], [3.801, 2.403, 21.987], [4.052, 2.411, 19.869], [8.557, 5.751, 16.579], [1.307, 0.947, 18.152], [4.38, 3.708, 15.58], [0.83, 7.664, 13.99], [6.463, 4.151, 23.093], [10.245, 0.53, 19.35], [9.059, 9.407, 22.006], [2.691, 7.655, 21.71], [5.298, 3.964, 19.389], [10.386, 4.675, 14.778], [6.614, 7.322, 17.802], [3.912, 9.324, 19.868], [1.664, 0.961, 15.274], [1.402, 5.945, 14.726], [7.036, 5.707, 17.103], [7.813, 0.872, 14.588], [1.031, 9.295, 13.026], [3.657, 7.778, 17.798], [7.221, 9.488, 14.904], [9.864, 3.555, 15.882], [0.156, 3.818, 17.339], [5.858, 1.206, 14.296], [9.833, 8.142, 17.754], [9.164, 9.32, 19.882], [10.154, 10.07, 14.147], [3.992, 4.104, 17.717], [1.256, 6.857, 16.486], [3.044, 5.256, 15.538], [5.266, 0.549, 19.503], [6.466, 9.374, 19.281]]}, "structure_after_r2SCAN": {"cell_angstrom": [10.5, 10.5, 29.0], "elements": "O Si O O O O O O Si Si O O O Si O O O Si O O Si O O O Si Si O Si Si Si Si O O O O O O Si Si O Si O Si O O O O O Si Si O O O Si O O O Si O O Si O Si O O Si Si O O O O O Hf O O O Hf O O O O O O O O O Hf O Hf O O O O O O O Hf O O O O O Hf O Hf O O O Hf O Hf Hf Hf O O O Hf O Hf Hf O O O Hf Hf O Hf O Hf O O Hf O O O Hf O Hf Hf Hf O Hf O O O Mg Mg V O Mg O Mg V O Mg O O O O O O Mg O", "tags": "1100001100011111010100011011000110001000100101011100010010010101011010002121112222112222121221221112211112122222121211112112212221221111121221111111111111111111111", "positions_angstrom": [[7.112, 5.025, 11.975], [0.651, 1.304, 9.538], [7.84, 9.416, 5.94], [8.157, 5.403, 7.729], [1.144, 0.239, 6.186], [3.814, 4.537, 5.927], [7.53, 8.483, 10.013], [6.958, 0.749, 9.877], [5.002, 1.686, 6.462], [2.759, 5.348, 6.89], [5.724, 2.92, 5.716], [1.129, 2.454, 12.609], [5.397, 9.403, 10.911], [2.098, 1.238, 12.11], [5.496, 7.138, 12.394], [4.509, 4.578, 12.257], [7.448, 3.324, 9.238], [8.67, 5.26, 11.586], [1.737, 1.59, 8.309], [2.274, 0.11, 13.234], [8.158, 5.497, 6.102], [0.932, 2.723, 5.988], [3.029, 6.828, 6.308], [9.092, 5.169, 10.03], [8.551, 8.224, 11.273], [9.995, 9.21, 8.992], [9.935, 8.737, 10.566], [10.179, 2.692, 11.941], [6.322, 9.556, 6.506], [4.019, 7.942, 6.924], [8.679, 4.283, 8.779], [5.414, 5.774, 10.193], [8.963, 6.809, 11.914], [1.177, 5.092, 6.788], [6.14, 9.698, 8.124], [0.122, 8.522, 5.944], [10.357, 1.519, 14.988], [4.744, 5.787, 8.786], [5.435, 4.437, 6.171], [9.903, 0.354, 9.042], [5.633, 5.647, 11.776], [5.652, 0.36, 5.846], [0.051, 3.935, 6.566], [5.181, 2.451, 13.454], [9.838, 3.474, 7.961], [5.517, 2.753, 10.648], [8.956, 8.503, 7.98], [1.489, 0.559, 10.735], [9.405, 0.686, 13.929], [6.319, 2.17, 9.375], [4.578, 7.365, 8.36], [5.369, 8.294, 6.092], [9.338, 4.465, 5.612], [5.896, 8.729, 12.33], [8.583, 6.984, 5.701], [2.973, 9.179, 6.833], [10.427, 2.553, 10.317], [1.333, 9.26, 6.79], [5.412, 1.902, 8.007], [9.568, 4.143, 12.278], [9.041, 8.372, 6.358], [3.383, 2.078, 11.651], [1.845, 1.586, 6.689], [5.544, 9.488, 13.674], [5.596, 4.886, 7.733], [4.673, 2.946, 12.008], [6.479, 9.701, 9.701], [3.397, 1.702, 6.279], [7.584, 8.841, 12.448], [3.217, 5.222, 8.472], [0.969, 8.95, 8.347], [6.674, 5.241, 5.472], [6.717, 6.975, 22.899], [6.864, 9.627, 16.517], [10.673, 5.236, 23.273], [9.814, 1.77, 19.634], [8.127, 8.489, 17.656], [6.633, 1.525, 18.628], [2.615, 8.733, 23.32], [5.42, 8.724, 23.269], [2.934, 3.477, 21.496], [10.714, 3.488, 21.309], [9.205, 1.552, 12.524], [1.416, 8.606, 19.11], [2.616, 5.227, 23.314], [8.19, -0.022, 21.508], [6.716, -0.024, 22.896], [7.862, 8.729, 23.326], [10.764, 3.573, 19.235], [10.721, -0.021, 21.312], [8.273, 2.649, 15.979], [10.666, 1.74, 23.263], [2.94, -0.022, 21.505], [6.118, 4.618, 15.71], [5.471, 6.969, 21.311], [8.192, 6.982, 21.515], [2.823, 8.963, 17.771], [4.599, 5.226, 19.466], [2.038, 2.897, 18.975], [5.463, 3.474, 21.303], [2.61, 1.732, 23.315], [2.973, 1.907, 15.848], [7.428, 1.038, 16.889], [1.641, 9.181, 15.992], [3.117, 1.66, 17.899], [10.722, 6.994, 21.32], [8.773, 8.074, 15.561], [8.186, 3.484, 21.503], [4.054, 5.226, 21.786], [7.857, 1.729, 23.314], [9.304, 5.232, 21.799], [1.466, 3.481, 22.892], [3.013, 5.356, 17.51], [5.469, -0.029, 21.308], [5.752, 1.627, 15.914], [5.419, 5.22, 23.265], [5.384, 7.203, 19.145], [4.146, -0.113, 17.724], [0.261, 6.907, 19.257], [0.242, 7.732, 15.71], [5.415, 1.727, 23.262], [1.599, 5.428, 18.946], [9.09, -0.124, 17.662], [1.472, 6.982, 22.903], [1.467, -0.019, 22.897], [7.168, 4.118, 18.244], [4.056, 8.728, 21.791], [7.862, 5.225, 23.324], [9.3, 1.733, 21.789], [9.586, 5.244, 19.694], [10.672, 8.74, 23.284], [4.05, 1.728, 21.785], [4.305, 1.738, 19.661], [8.856, 5.074, 16.201], [1.57, 0.365, 17.98], [4.578, 3.191, 15.45], [1.034, 7.182, 13.913], [6.712, 3.476, 22.891], [10.485, -0.115, 19.134], [9.308, 8.732, 21.803], [2.94, 6.98, 21.508], [5.584, 3.279, 19.201], [10.725, 4.198, 14.614], [6.87, 6.67, 17.548], [4.124, 8.661, 19.664], [1.641, 0.592, 15.23], [1.71, 5.473, 14.653], [7.304, 5.09, 16.844], [7.896, 0.462, 14.471], [1.236, 8.925, 13.124], [3.924, 7.143, 17.6], [7.435, 9.051, 14.691], [9.862, 3.325, 15.758], [0.195, 3.316, 17.188], [5.977, 0.828, 14.172], [9.868, 7.356, 17.577], [9.402, 8.681, 19.678], [10.132, 9.784, 13.647], [4.33, 3.466, 17.549], [1.54, 6.339, 16.475], [3.278, 4.73, 15.509], [5.493, -0.107, 19.293], [6.687, 8.714, 19.09]]}, "run_times": ["melt and quench of 2 cells with the learned potential PET-MAD, 64 runs (163 atoms): 3,228 to 6,364 s each on 4 vCPUs (AMD EPYC, Intel Xeon).", "r²SCAN relaxation, 128 runs (163 atoms): 107 to 753 s each on 16 vCPUs (AMD EPYC, Intel Xeon).", "HSE06 single point, 4 runs (163 atoms): 547 to 902 s each on 16 vCPUs (AMD EPYC, Intel Xeon)."]}